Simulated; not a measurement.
{"formula": "BaHfSe2S", "space_group": "P4/mmm", "property": "effective masses", "method": {"name": "r²SCAN+rVV10 without spin–orbit coupling or phonons, as the bare bands' conductivity masses, averaged over each edge's carriers at 300 K", "program": "The DFT code and BoltzTraP2 26.3.1", "known_error": "In our tests against HSE06 with spin–orbit coupling, r²SCAN's mean masses were 8% off for the electrons of 12 semiconductors and 13% off for the holes of nine, which were mostly too light."}, "notes": ["A carrier's mass is the harmonic mean over directions.", "The distance to the next band is the least at one k-point, among the states within 0.1 eV of the edge.", "Spin–orbit coupling splits a degenerate valence top, and can make the holes' density-of-states mass lighter.", "The remaining notes are on the crystal's structure and ground state.", "With spin–orbit coupling a gap in r²SCAN+rVV10 is usually too narrow, so it needn't be nearer the real one than the gap without."], "caution": "The crystal's structure or ground state is in some doubt; see the notes after the results.", "structure": {"cell": {"a": 5.226, "c": 4.934}, "sites": [["Ba", "1a", 0, 0, 0], ["Hf", "1d", 0.5, 0.5, 0.5], ["Se", "2e", 0, 0.5, 0.5], ["S", "1c", 0.5, 0.5, 0]], "relaxed_in": "r²SCAN+rVV10", "starting_structure": "a calculated one from the Alexandria database"}, "values": {"electron_mass_mₑ": 0.24, "electron_masses_by_direction_mₑ": {"in the ab plane": 0.17, "along c": 1.4}, "electron_density_of_states_mass_mₑ": 0.44, "effective_density_of_conduction_states_at_300_K_per_cm3": 7.3e+18, "conduction_bottom_at": "Γ", "distance_to_the_next_conduction_band_eV": 0.02, "hole_mass_mₑ": 0.83, "hole_masses_by_direction_mₑ": {"in the ab plane": 0.78, "along c": 0.95}, "hole_density_of_states_mass_mₑ": 2.0, "effective_density_of_valence_states_at_300_K_per_cm3": 6.9e+19, "valence_top_at": "A", "distance_to_the_next_valence_band_eV": 0.0}, "ground_state": {"method": "r²SCAN+rVV10", "program": "dft", "energy_above_hull_meV_per_atom": 73, "magnetic_order": "none"}, "notes_on_the_results": {"notes": ["Two bands meet at the valence top, to within 5 meV.", "The remaining notes are on the crystal's structure and ground state.", "At its size, the gap in r²SCAN+rVV10 is typically 20 to 40% too narrow, by our tests, and can be under half the real one."]}, "run_times": {"this_property": ["r²SCAN+rVV10 single point with band energies (5 atoms, 180 k-points, bands at 54 k-points): 14 s on 4 vCPUs (AMD EPYC).", "r²SCAN+rVV10 single point with band energies, 5 runs (5 atoms, 180 k-points): from 6 s (bands at 243 k-points) to 11 s (bands at 320 k-points) on 16 vCPUs (AMD EPYC), summing to 43 s.", "BoltzTraP2, band interpolation and Boltzmann transport (5 atoms, 6 bands, 739 irreducible k-points): 34 s on 4 vCPUs (AMD EPYC).", "Together these used 15 vCPU-minutes."]}}